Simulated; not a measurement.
{"formula": "LiBi2InO6", "space_group": "R3", "property": "refractive index and optical absorption", "method": {"name": "r²SCAN by independent particles, moved to HSE06's gap, without excitons, local fields, phonons or spin–orbit coupling", "program": "dft", "known_error": "In our tests on 54 crystals with direct gaps over 1.2 eV, it missed the refractive index measured below the gap by 3% on average, while Abbe numbers were about a quarter too high, and absorption near the edge was often only half the measured."}, "notes": ["If p, d or f levels of Bi form a band edge, spin–orbit coupling mixes them, which can brighten a weak or forbidden transition, though not one that parity forbids.", "The onsets share the error of HSE06's gap. In our tests on 31 oxides and halides of Zn, Cd, Ga, In, Ge, Sn or Sb, HSE06's gap was nearly always narrower than the measured one, by 0.55 eV on average.", "Coordinates of k are in the reciprocal axes of the conventional cell.", "The remaining notes are on the crystal's structure and ground state.", "The gap of an oxide of Zn, Cd, In or tetravalent Sn in r²SCAN is often half the real one."], "structure": {"cell": {"a": 5.592, "c": 14.928}, "sites": [["Li", "3a", 0, 0, 0], ["Bi", "3a", 0, 0, 0.2285], ["Bi", "3a", 0, 0, 0.7184], ["In", "3a", 0, 0, 0.5114], ["O", "9b", 0.014, 0.6748, 0.7845], ["O", "9b", 0.0217, 0.2946, 0.6208]], "relaxed_in": "r²SCAN", "starting_structure": "a calculated one from the Alexandria database"}, "values": {"refractive_index_at_long_wavelengths": 2.4, "electronic_permittivity": 5.78, "refractive_index_at_589_nm": 3.07, "birefringence_at_long_wavelengths": 0.048, "birefringence_at_589_nm": 0.0, "abbe_number": null, "onset_of_direct_absorption_at_1_per_μm_eV": 2.21, "onset_above_band_gap_eV": 0.29, "onset_of_direct_absorption_at_10_per_μm_eV": 2.27, "direct_absorption_at_589_nm_per_μm": 0, "efficiency_of_an_ideal_solar_cell_0.5_μm_thick_by_direct_absorption_percent": 14.7}, "ground_state": {"method": "r²SCAN", "program": "dft", "energy_above_hull_meV_per_atom": 69, "magnetic_order": "none"}, "notes_on_the_results": {"notes": ["Every transition is moved up by 0.71 eV, which makes the least direct gap 2.21 eV, as in HSE06. The band gap in HSE06 is 1.92 eV, and without phonons nothing is absorbed between the two.", "The transition across r²SCAN's least direct gap, at the zone-boundary point k = (0, 0, 1.5), is weak: its Kane energy 2|p|²/m is 0.83 eV, as a mean over polarisations (0.00 across c and 2.5 along c). The first transition at that point whose mean Kane energy is 1 eV or more lies 1.47 eV higher. But absorption is strong just above that gap, so the transition across the least direct gap doesn't describe the edge.", "The polarisations' onsets lie close together: their spread, from where one reaches 1 per μm to where all do, is 0.03 eV.", "Up to 9 eV, the mean ε₂, smoothed by 0.1 eV, has 5 peaks, of which the lowest in energy and the most prominent are 10 at 2.4 eV, 3.9 at 3.9 eV, 4.6 at 5.1 eV and 8.4 at 6.9 eV.", "The index doesn't rise from 656 nm to 486, where it is 2.77 and 1.69, so it has no Abbe number.", "Sunlight (AM1.5G) offers 16.4 mA/cm² above the band gap of 1.92 eV, of which a film 500 nm thick on a mirror, with no reflection at its front, absorbs 9.9 by direct transitions. With only the radiative loss of a perfect absorber with that gap, a film's efficiency would be 14.7%.", "Spin–orbit coupling, which is left out, narrows the band gap by 0.06 eV, but hardly changes the least direct one."]}, "run_times": {"this_property": ["HSE06 single point with band energies (10 atoms, 5×5×5 k-mesh, bands at 6 k-points): 82 s on 16 vCPUs (Intel Xeon).", "r²SCAN single point with independent-particle optics (10 atoms, 5×5×5 k-mesh, 71 bands, k·p interpolation between the k-points): 47 s on 4 vCPUs (Intel Xeon).", "r²SCAN single point with independent-particle optics (10 atoms, 5×5×5 k-mesh, 1 k-point for the optics, 15 empty bands): 17 s on 4 vCPUs (Intel Xeon).", "Together these used 26 vCPU-minutes."]}}